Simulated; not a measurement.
{"formula": "TiVGaC", "space_group": "P-6m2", "property": "electric field gradients and quadrupole couplings", "method": {"name": "r²SCAN", "program": "dft", "known_error": "In our tests on 74 crystals, 83 quadrupole couplings of various elements lay typically 10% from the measured ones, and within 25% four times in five, though small ones can be far off."}, "notes": ["The gradients are for atoms at rest. Vzz is the tensor's principal value of largest size. A coupling is the size of eQVzz/h, for the isotope's tabulated quadrupole moment Q (Stone, IAEA, INDC(NDS)-0833, 2021). A site's number counts its element's sites in the structure's order."], "caution": "Some of these results are doubtful; see the notes after them.", "values": {"sites": {"Ti": {"Vzz_1e21_V_per_m2": 2.13, "asymmetry": 0.0, "isotope": "49Ti", "quadrupole_coupling_size_MHz": 12.8, "highest_NQR_line_MHz": 2.73}, "V": {"Vzz_1e21_V_per_m2": 0.1, "asymmetry": 0.0, "isotope": "51V", "quadrupole_coupling_size_MHz": 0.12, "highest_NQR_line_MHz": 0.026}, "Ga1": {"Vzz_1e21_V_per_m2": -13.5, "asymmetry": 0.0, "Vzz_axis": "along c", "isotope": "69Ga", "quadrupole_coupling_size_MHz": 56.0, "highest_NQR_line_MHz": 28.0}, "Ga2": {"Vzz_1e21_V_per_m2": -14.4, "asymmetry": 0.0, "Vzz_axis": "along c", "isotope": "69Ga", "quadrupole_coupling_size_MHz": 59.7, "highest_NQR_line_MHz": 29.9}, "C": {"Vzz_1e21_V_per_m2": 0.08, "asymmetry": 0.0}}}, "structure": {"cell": {"a": 2.975, "c": 13.131}, "sites": [["Ti", "2g", 0, 0, 0.3321], ["V", "2h", "1/3", "2/3", 0.1586], ["Ga", "1a", 0, 0, 0], ["Ga", "1d", "1/3", "2/3", 0.5], ["C", "2i", "2/3", "1/3", 0.2417]], "relaxed_in": "r²SCAN", "starting_structure": "a calculated one from the Open Quantum Materials Database"}, "ground_state": {"method": "r²SCAN", "program": "dft", "energy_above_hull_meV_per_atom": 5, "magnetic_order": "none"}, "notes_on_the_results": {"notes": ["By Löwdin's projections, Ga1's p orbital along the axis of Vzz holds 1.03 electrons, and the two across it 0.67 each on average; Ga2's p orbital along the axis of Vzz holds 1.07 electrons, and the two across it 0.67 each on average. These counts move charge from anions to cations, so they compare only between sites with like neighbours, and to about 0.03 electron. In our tests such counts followed large changes of a gradient, but not always those of about 10%.", "At Ti, V and C, a coarser mesh of k-points may change the gradient by up to a quarter, or by 0.04 × 10²¹ V/m² where it is small."]}, "run_times": {"this_property": ["r²SCAN single point with electric field gradients (8 atoms, 5,103 k-points): 15 s on 16 vCPUs (AMD EPYC).", "r²SCAN single point with electric field gradients (8 atoms, 2,205 k-points): 30 s on 4 vCPUs (AMD EPYC).", "r²SCAN single point (8 atoms, 1,156 k-points): 25 s on 4 vCPUs (AMD EPYC).", "Together these used 7.7 vCPU-minutes."]}}